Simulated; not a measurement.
{"formula": "ZnRh2O4", "space_group": "Fd-3m", "property": "point defect", "of": {"defect": "interstitial O"}, "method": {"name": "DD-RSH-CAM supercell at one k-point, with the atoms held where r²SCAN left them after a search in PBEsol, and corrected for its size", "program": "VASP 6.6.1, with our DFT code for the band gap and the permittivities, and pydefect 0.10.1 for the correction"}, "notes": ["Charges from 0 to −2 were calculated, in a supercell of 84 atoms whose images lie 10.4 Å apart. There, at one mean-value k-point, away from Γ, VASP relaxed eleven defect structures with PBEsol, and then, with r²SCAN, the best at each charge that the defect held. A relaxation stops, often at its first step in the second functional, once it is predicted to gain under 4 meV more in the first or 8 meV in the second, and that gain is counted. One that runs out of steps may have up to 50 meV left. The size correction (after Kumagai and Oba) uses a static permittivity of 11.0.", "VASP then ran DD-RSH-CAM on three of the defect's structures and on the perfect cell, with the atoms held. Those are the states that were stable in r²SCAN or might become so, and the hybrid hasn't tested any other charge. The valence-band top is the perfect cell's highest level, moved by r²SCAN's step from its k-point to the true top, and the gap of 3.7 eV is DD-RSH-CAM's by our DFT code. DD-RSH-CAM's share of exact exchange falls from 100% at short range to 14% at long range, which is the inverse of the crystal's electronic permittivity, and is half way between at 0.3 Å. Where a band edge is made of d levels whose shell isn't full, DD-RSH-CAM's gap can be far too wide: by 1 to 3 eV in the monoxides from MnO to NiO (Liu et al., 2020, J. Phys.: Condens. Matter 32, 015502). In our tests it is 0.7 eV too wide in TiO₂, whose shell is empty, and in LiCoO₂, whose cobalt has no moment, it is 6.5 eV where HSE06 gives 4.2.", "Each charge's spin was chosen at a k-point that splits degenerate levels, and in PBEsol unless another came close there, so a higher one may be the true one. Only its likeliest places were calculated, so a lower one may have been missed. Only the nearest neighbours are listed, so longer bonds may be left out.", "The remaining notes are on the crystal's structure and ground state.", "The gap of an oxide of Zn, Cd, In or tetravalent Sn in r²SCAN is often half the real one."], "caution": "Some of these results are doubtful; see the notes after them.", "structure": {"origin_choice": 2, "cell": {"a": 8.521}, "sites": [["Zn", "8a", 0.125, 0.125, 0.125], ["Rh", "16d", 0.5, 0.5, 0.5], ["O", "32e", 0.2599, 0.2599, 0.2599]], "relaxed_in": "r²SCAN", "starting_structure": "a measured one from the Crystallography Open Database"}, "values": {"host_band_gap_eV": 3.69, "stable_charges": [0, -1, -2], "further_charges_may_be_stable": true, "transition_levels": [{"charges": "0/-1", "above_valence_band_eV": 3.04, "below_conduction_band_eV": 0.65}, {"charges": "-1/-2", "above_valence_band_eV": 3.64, "below_conduction_band_eV": 0.05}]}, "ground_state": {"method": "r²SCAN", "program": "our DFT code", "energy_above_hull_meV_per_atom": 0, "magnetic_order": "none"}, "notes_on_the_results": {"notes": ["As the Fermi level rises through the gap, the defect's charge goes from 0 to −1, then −2. (0/−1) lies 3.04 eV above the valence-band top and 0.65 eV below the conduction-band bottom. (−1/−2) lies 3.64 eV above the valence-band top and 0.05 eV below the conduction-band bottom. No positive state was found to be stable in the gap.", "Counting from the valence-band top, the study from r²SCAN's energies, in HSE06's gap of 2.9 eV, has (0/−2) at 2.36 eV. That puts (0/−2) 0.54 eV below HSE06's conduction-band bottom.", "At a charge of −2, it has 2 Zn at 1.81 Å. At a charge of −1, with one unpaired electron and 82% of the atoms' spin on one O, it has 2 Zn at 1.88 Å. At a charge of 0, it has 1 O at 1.48 Å, and one O atom has moved 0.7 Å away from it.", "At a charge of 0, DD-RSH-CAM leaves a force of 2.7 eV/Å, net of any in the perfect cell, on an atom, so that state might gain up to some tenths of an eV by relaxing.", "No run was made at a positive charge, since the search stops where PBEsol shows no level of the defect's own for more holes, so such a state isn't ruled out. That near the conduction-band bottom, and at so high a charge, (−1/−2) may not lie in the gap at all, given the error of the correction for the cell's size."], "on_the_method": {"known_error": "This sort of defect wasn't checked systematically, but donors' levels deeper than 0.1 eV were 0.4 eV from measured ones on average, and anion vacancies' 0.2 eV."}}, "run_times": {"this_property": ["Our DFT code, r²SCAN DFPT permittivity and Born charges with their ground state (14 atoms, 5×5×5 k-mesh, further k-points of its own for the field's response): 18 s on 16 vCPUs (AMD EPYC).", "Our DFT code, RPA@r²SCAN dielectric matrix at one q-point with its ground state (14 atoms, 4 k-points, 645 empty bands, 150 eV screening cutoff): 8 s on 16 vCPUs (Intel Xeon).", "Our DFT code, DD-RSH-CAM single point (14 atoms, 5×5×5 k-mesh): 21 s on 16 vCPUs (Intel Xeon 6975P-C).", "Our DFT code, DD-RSH-CAM's screened stand-in single point with band energies (14 atoms, 5×5×5 k-mesh, bands at 3 k-points): 75 s on 16 vCPUs (AMD EPYC).", "Our DFT code, r²SCAN single point (14 atoms, 4×4×4 k-mesh): 4 s on 4 vCPUs (AMD EPYC 9R14).", "Our DFT code, HSE06 single point with band energies (14 atoms, 5×5×5 k-mesh, bands at 3 k-points): 57 s on 16 vCPUs (AMD EPYC).", "Our DFT code, r²SCAN single point with band energies (14 atoms, 5×5×5 k-mesh, bands at 4 k-points): 7 s on 4 vCPUs (AMD EPYC).", "Our DFT code, r²SCAN DFPT Γ-point phonons, permittivity and Born charges with their ground state (14 atoms, 5×5×5 k-mesh, further k-points of its own for the field's response): 37 s on 16 vCPUs (AMD EPYC).", "pydefect, finite-size charge corrections, 8 runs: 2 to 3 s each on 4 vCPUs, summing to 20 s.", "Its runs, timed or not, include those on the perfect crystal, and the semilocal search for the defect's structures."]}}